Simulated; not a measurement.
{"formula": "Sr2BiInO6", "space_group": "P2_1/c", "property": "Seebeck coefficient against doping and temperature", "of": {"carriers": "electrons"}, "method": {"name": "Boltzmann equation at a constant relaxation time, on HSE06's bands with spin–orbit coupling, as our own script fitted them to its levels and r²SCAN's", "program": "The DFT code and BoltzTraP2 26.3.1", "known_error": "In our only tests with gaps over 1 eV in r²SCAN, on three oxides and TiCoSb, whose gaps reach 2.2 eV, it fell short of all 14 measured coefficients, typically by a third."}, "notes": ["BoltzTraP2 interpolated the bands from 460 k-points that symmetry leaves distinct, and misses further points near the edges by about 3 meV.", "Each mass is that of one parabolic band with as many electrons and the same conductivity or Seebeck coefficient.", "The values without an axis are for grains of all orientations side by side. In so low a symmetry the axes are the conductivity's principal ones, which are found anew at each doping and temperature.", "While one sign of carrier conducts, the coefficient depends on how the relaxation time changes with energy, and not on its length. The second set of values has scattering in proportion to the density of states, which in doped crystals missed measurements by more, nearly always falling short, and sometimes had the wrong sign.", "The highest power factor is sought among the dopings of 10¹⁷ to 10²¹ per cm³ that give the coefficient the carriers' own sign, and leave the Fermi level within 0.5 eV of the gap.", "Doping only moves the Fermi level in the static crystal's bands, which is crude at 10²¹ per cm³. Phonon drag and polarons are left out, and whether the crystal can be so doped or so heated isn't calculated.", "The remaining notes are on the crystal's structure and ground state.", "The gap of an oxide of Zn, Cd, In or tetravalent Sn in r²SCAN is often half the real one."], "caution": "Some of these results are doubtful; see the notes after them.", "structure": {"cell": {"a": 5.822, "b": 5.909, "c": 10.103, "beta": 125.15}, "sites": [["Sr", "4e", 0.2604, 0.0422, 0.7506], ["Bi", "2a", 0, 0, 0], ["In", "2d", 0.5, 0, 0.5], ["O", "4e", 0.1608, 0.0275, 0.2467], ["O", "4e", 0.249, 0.7119, 0.0464], ["O", "4e", 0.334, 0.2047, 0.0443]], "relaxed_in": "r²SCAN", "starting_structure": "a calculated one from the Alexandria database"}, "values": {"net_doping_per_cm3": [1e+18, 1e+19, 1e+20, 1e+21], "seebeck_coefficient_microvolt_per_K": {"300 K": [-384, -196, -60, null], "600 K": [-475, -280, -112, null], "900 K": [-529, -333, -152, null]}, "seebeck_coefficient_with_scattering_by_density_of_states_microvolt_per_K": {"300 K": [-335, -153, -38, null], "600 K": [-426, -233, -77, null], "900 K": [-478, -283, -110, null]}, "seebeck_coefficient_by_axis_microvolt_per_K": {"best conducting": {"300 K": [-384, -195, -60, null], "600 K": [-475, -280, -111, null], "900 K": [-528, -332, -151, null]}, "second": {"300 K": [-384, -196, -60, null], "600 K": [-475, -280, -111, null], "900 K": [-529, -332, -152, null]}, "third": {"300 K": [-384, -196, -61, null], "600 K": [-476, -281, -113, null], "900 K": [-530, -334, -153, null]}}, "conductivity_over_relaxation_time_1e18_per_ohm_m_s": {"300 K": [0.065, 0.64, 6.1, null], "600 K": [0.063, 0.63, 6.0, null], "900 K": [0.061, 0.61, 5.9, null]}, "conductivity_over_relaxation_time_by_axis_1e18_per_ohm_m_s": {"best conducting": {"300 K": [0.075, 0.75, 7.0, null], "600 K": [0.073, 0.72, 6.9, null], "900 K": [0.071, 0.7, 6.8, null]}, "second": {"300 K": [0.063, 0.63, 5.9, null], "600 K": [0.061, 0.61, 5.8, null], "900 K": [0.059, 0.59, 5.7, null]}, "third": {"300 K": [0.057, 0.56, 5.4, null], "600 K": [0.055, 0.55, 5.3, null], "900 K": [0.054, 0.54, 5.2, null]}}, "fermi_level_above_the_conduction_band_bottom_eV": {"300 K": [-0.05, 0.02, 0.17, null], "600 K": [-0.16, -0.03, 0.16, null], "900 K": [-0.28, -0.1, 0.14, null]}, "conductivity_mass_in_electron_masses": {"300 K": [0.43, 0.44, 0.46, null], "600 K": [0.45, 0.45, 0.47, null], "900 K": [0.46, 0.46, 0.48, null]}, "seebeck_mass_in_electron_masses": {"300 K": [0.43, 0.43, 0.44, null], "600 K": [0.43, 0.43, 0.44, null], "900 K": [0.44, 0.44, 0.45, null]}, "highest_power_factor_over_relaxation_time_1e10_W_per_m_K2_s": {"300 K": 2.7, "600 K": 7.6, "900 K": 14}, "doping_at_that_power_factor_per_cm3": {"300 K": 2e+19, "600 K": 7e+19, "900 K": 1e+20}, "seebeck_coefficient_at_that_power_factor_microvolt_per_K": {"300 K": -133, "600 K": -133, "900 K": -134}, "gap_of_these_bands_eV": 2.21}, "ground_state": {"method": "r²SCAN", "program": "dft", "energy_above_hull_meV_per_atom": 0, "magnetic_order": "none"}, "notes_on_the_results": {"notes": ["The bands are r²SCAN's, corrected by a fit to HSE06's own levels at 62 k-points. Near the edges the fit misses a point that is left out of it by about 25 meV, on average.", "The bands have a gap of 2.21 eV, against a gap of 1.53 eV in r²SCAN with spin–orbit coupling.", "Within 0.3 eV of their bottom, the conduction bands have minima at Γ (one valley). Near the valence band's top the fit misses one of HSE06's own levels by 85 meV.", "A null Seebeck coefficient at one doping is where the Fermi level would lie over 0.5 eV beyond the gap, which wasn't calculated.", "The remaining notes are on the crystal's structure and ground state.", "Learned potentials relaxed some other structures of this formula and put them higher, and DFT didn't calculate them, so one may still be lower."]}, "run_times": {"this_property": ["r²SCAN+SOC single point with band energies, 10 runs (20 atoms, 36 k-points): from 15 s (bands at 8 k-points) to 49 s (bands at 68 k-points) on 16 vCPUs (AMD EPYC), summing to 6.2 min.", "Gaussian-process model of a hybrid's correction to the bands, 5 runs: 2 to 6 s each on 4 vCPUs (AMD EPYC), summing to 18 s.", "HSE06+SOC single point with band energies, 5 runs (20 atoms, 18 k-points, light settings): from 71 s (bands at 9 k-points) to 98 s (bands at 12 k-points) on 32 vCPUs (AMD EPYC), summing to 7.5 min.", "BoltzTraP2, band interpolation and Boltzmann transport (20 atoms, 20 bands, 460 irreducible k-points): 27 s on 4 vCPUs (AMD EPYC).", "BoltzTraP2, band interpolation and search for valleys (20 atoms, 20 bands, 460 irreducible k-points): 15 s on 4 vCPUs (AMD EPYC).", "Together these used 5.7 vCPU-hours."]}}